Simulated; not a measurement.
{"formula": "Zn8Se7S", "space_group": "F-43m", "property": "surface energy and band edges", "of": {"face": "(3 3 1)", "terminations": ["4 Zn, with 4 Se at 0.31 Å beneath it as cut", "Se3S, with 4 Zn at 0.34 Å beneath it as cut"]}, "method": {"name": "r²SCAN on a slab", "program": "dft"}, "notes": ["The cut breaks 8.0 Zn–Se (2.44 to 2.46 Å) and 0.7 Zn–S (2.37 Å) bonds per nm², for the two new faces together.", "The slab's two sides differ, so its energy and stress are their means, and any pair of numbers is in the order of the terminations.", "The slab is bare and stoichiometric. A learned potential (PET-OMat) chose its cut.", "The remaining notes are on the crystal's structure and ground state.", "The gap in r²SCAN is typically 20 to 30% too narrow, by our tests."], "caution": "Some of these results are doubtful; see the notes after them.", "values": {"mean_surface_energy_J_per_m2": null, "ionisation_energy_eV": null, "electron_affinity_eV": null}, "structure": {"cell": {"a": 11.264}, "sites": [["Zn", "16e", 0.1252, 0.1252, 0.1252], ["Zn", "16e", 0.6216, 0.6216, 0.6216], ["Se", "4a", 0, 0, 0], ["Se", "24g", 0.5006, 0.25, 0.25], ["S", "4b", 0.5, 0.5, 0.5]], "relaxed_in": "r²SCAN", "starting_structure": "an ordered model of a disordered alloy, made by putting other elements into a structure from the Materials Project or the Crystallography Open Database and relaxing it with the learned potential PET-OMat", "slab": {"atoms": 96, "thickness_A": 15.5, "surface_cell": {"a": 7.96, "b": 17.81, "gamma": 77.1}}}, "ground_state": {"method": "r²SCAN", "program": "dft", "energy_above_hull_meV_per_atom": 5, "magnetic_order": "none"}, "notes_on_the_results": {"notes": ["As cut, the slab seems to have an electric field inside, from a polar cut or from charge that passes between its sides, and it wasn't relaxed. Another termination of this face needn't have one. Such a field tilts a slab's levels, and makes its energy depend on its thickness. So its figures are unreliable, and none is given as a value."], "on_the_method": {"known_error": "None applies, since it gives no value."}}, "run_times": {"this_property": ["The learned potential PET-OMat, first guess at the structure, which DFT may not use (16 atoms): 8 s on 4 vCPUs (AMD EPYC).", "The learned potential PET-OMat, screening and relaxations of candidate slabs, 3 runs (at most 128 atoms): from 64 s (1 face) to 1.8 min (7 faces) on 16 vCPUs, summing to 4.0 min.", "r²SCAN single point, 12 runs: from 17 s (32 atoms, 9 k-points, cell with vacuum) to 8.1 min (96 atoms, 28 k-points, cell with vacuum) on 16 vCPUs (AMD EPYC), summing to 25 min.", "r²SCAN single point, 4 runs: from 25 s (16 atoms, 45 k-points) to 52 s (16 atoms, 90 k-points) on 4 vCPUs (AMD EPYC), summing to 2.4 min.", "r²SCAN relaxation in a fixed cell, 4 runs (cell with vacuum, 4 steps): from 21 s (32 atoms, 9 k-points) to 91 s (80 atoms, 6 k-points) on 16 vCPUs (AMD EPYC), summing to 3.3 min.", "r²SCAN single point with band energies, 2 runs (cell with vacuum): 68 s (48 atoms, 9 k-points, bands at 16 k-points) and 2.9 min (80 atoms, 6 k-points, bands at 14 k-points) on 16 vCPUs (AMD EPYC).", "r²SCAN single point with band energies (16 atoms, 3×3×3 k-mesh, bands at 1 k-point): 10 s on 4 vCPUs (AMD EPYC).", "HSE06 single point (16 atoms, 3×3×3 k-mesh): 21 s on 16 vCPUs (AMD EPYC).", "HSE06 single point, 2 runs (4 k-points, cell with vacuum): 13 min (32 atoms) and 38 min (48 atoms) on 16 vCPUs (AMD EPYC).", "Together these used 24 vCPU-hours.", "These runs were for 4 cuts of its faces together."]}}